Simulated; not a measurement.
{"formula": "MgSiO3", "space_group": "R-3", "property": "point defect", "of": {"defect": "Si on Mg's site"}, "method": {"name": "DD-RSH-CAM supercell at one k-point, with the atoms held where r²SCAN left them after a search in PBEsol, and corrected for its size", "program": "VASP 6.6.1, with our DFT code for the band gap and the permittivities, and pydefect 0.10.1 for the correction"}, "notes": ["Charges from +2 to −2 were calculated, in a supercell of 80 atoms whose images lie 9.5 Å apart. There, at one mean-value k-point, away from Γ, VASP relaxed 19 defect structures with PBEsol, and then, with r²SCAN, the best at each charge that the defect held. A relaxation stops, often at its first step in the second functional, once it is predicted to gain under 4 meV more in the first or 8 meV in the second, and that gain is counted. One that runs out of steps may have up to 50 meV left. The size correction (after Kumagai and Oba) uses a static permittivity of 9.2 to 9.3 by axis.", "Only the nearest neighbours are listed, so longer bonds may be left out.", "The remaining notes are on the crystal's structure and ground state.", "The gap in r²SCAN is typically 20 to 30% too narrow, by our tests."], "caution": "Some of these results are doubtful; see the notes after them.", "values": {"host_band_gap_eV": 10.2, "stable_charges": [2, 1, 0, -1, -2], "transition_levels": [{"charges": "+2/+1", "above_valence_band_eV": 6.76, "below_conduction_band_eV": 3.45}, {"charges": "+1/0", "above_valence_band_eV": 6.88, "below_conduction_band_eV": 3.32}, {"charges": "0/-1", "above_valence_band_eV": 8.46, "below_conduction_band_eV": 1.75}, {"charges": "-1/-2", "above_valence_band_eV": 9.04, "below_conduction_band_eV": 1.16}]}, "structure": {"cell": {"a": 4.731, "c": 13.562}, "sites": [["Mg", "6c", 0, 0, 0.1404], ["Si", "6c", 0, 0, 0.3422], ["O", "18f", 0.0113, 0.3807, 0.9264]], "relaxed_in": "r²SCAN", "starting_structure": "a calculated one from the Materials Project"}, "ground_state": {"method": "r²SCAN", "program": "our DFT code", "energy_above_hull_meV_per_atom": 109, "magnetic_order": "none"}, "notes_on_the_results": {"notes": ["VASP then ran DD-RSH-CAM on five of the defect's structures and on the perfect cell, with the atoms held. Those are the states that were stable in r²SCAN or might become so, and the hybrid hasn't tested any other charge. The valence-band top is the perfect cell's highest level, moved by r²SCAN's step from its k-point to the true top, and the gap of 10.2 eV is DD-RSH-CAM's by our DFT code. DD-RSH-CAM's share of exact exchange falls from 100% at short range to 33% at long range, which is the inverse of the crystal's electronic permittivity, and is half way between at 0.3 Å.", "As the Fermi level rises through the gap, the defect's charge goes from +2 to +1, then 0, then −1, then −2. (+2/+1) lies 6.76 eV above the valence-band top and 3.45 eV below the conduction-band bottom. (+1/0) lies 6.88 eV above the valence-band top and 3.32 eV below the conduction-band bottom. (0/−1) lies 8.46 eV above the valence-band top and 1.75 eV below the conduction-band bottom. (−1/−2) lies 9.04 eV above the valence-band top and 1.16 eV below the conduction-band bottom.", "Counting from the valence-band top, the study from r²SCAN's energies, in HSE06's gap of 8.1 eV, has (+2/+1) at 5.56 eV; (+1/0) at 5.57 eV; (0/−1) at 7.18 eV; (−1/−2) at 7.84 eV. That puts (+2/+1) 2.58 eV, (+1/0) 2.56 eV, (0/−1) 0.95 eV and (−1/−2) 0.29 eV below HSE06's conduction-band bottom.", "At a charge of +2, it has 6 O at 1.78 to 1.97 Å, where Mg had 6 O at 1.99 to 2.17 Å. At a charge of +1, with one unpaired electron and 52% of the atoms' spin on one Si, it has 3 O at 1.72 Å, where Mg had 6 O at 1.99 to 2.17 Å (of which 3 O are now 2.51 Å away), and lies 0.3 Å off the site. At a charge of 0, it has 3 O at 1.89 Å, where Mg had 6 O at 1.99 to 2.17 Å (of which 3 O are now 2.56 Å away), and lies 0.3 Å off the site. At a charge of −1, with one unpaired electron and 62% of the atoms' spin on one Si, it has 3 O at 2.00 Å, where Mg had 6 O at 1.99 to 2.17 Å (of which 3 O are now 2.81 Å away), and lies 0.6 Å off the site. At a charge of −2, it has 3 O at 2.04 to 2.07 Å, where Mg had 6 O at 1.99 to 2.17 Å (of which 3 O are now 2.99 Å away), and lies 0.8 Å off the site.", "At a charge of +2, DD-RSH-CAM leaves a force of 0.7 eV/Å, net of any in the perfect cell, on an atom, so that state might gain up to some tenths of an eV by relaxing.", "The charge +1 is stable by only 0.06 eV, which is within this method's error, so it may not be stable at all. In our tests on nine oxides of Zn, Cd or main-group metals, DD-RSH-CAM's gap was always wider than the measured one, by 0.7 eV on average. So this gap may be too wide, and levels may lie nearer one edge or both than is given.", "The remaining notes are on the crystal's structure and ground state.", "The crystal lies 109 meV per atom above another structure of this formula, a measured one (COD 1548551) in space group P2_1/c."], "on_the_method": {"known_error": "This sort of defect wasn't checked systematically, but donors' levels deeper than 0.1 eV were 0.4 eV from measured ones on average, and anion vacancies' 0.2 eV."}}, "run_times": {"this_property": ["Our DFT code, r²SCAN DFPT permittivity and Born charges with their ground state (10 atoms, 100 k-points, further k-points of its own for the field's response): 3 s on 16 vCPUs (AMD EPYC).", "Our DFT code, RPA@r²SCAN dielectric matrix at one q-point with its ground state (10 atoms, 9 k-points, 786 empty bands, 150 eV screening cutoff): 12 s on 4 vCPUs (Intel Xeon).", "Our DFT code, DD-RSH-CAM single point (10 atoms, 4×4×4 k-mesh): 8 s on 16 vCPUs (AMD EPYC).", "Our DFT code, DD-RSH-CAM's screened stand-in single point with band energies (10 atoms, 4×4×4 k-mesh, bands at 1 k-point): 11 s on 16 vCPUs (AMD EPYC).", "Our DFT code, r²SCAN single point (10 atoms, 100 k-points): 5 s on 4 vCPUs (AMD EPYC).", "Our DFT code, HSE06 single point with band energies (10 atoms, 4×4×4 k-mesh, bands at 1 k-point): 11 s on 16 vCPUs (AMD EPYC).", "Our DFT code, r²SCAN single point with band energies (10 atoms, 6×6×6 k-mesh, bands at 4 k-points): 7 s on 4 vCPUs (AMD EPYC).", "Our DFT code, r²SCAN DFPT Γ-point phonons, permittivity and Born charges with their ground state (10 atoms, 100 k-points, further k-points of its own for the field's response): 11 s on 16 vCPUs (AMD EPYC).", "pydefect, finite-size charge corrections, 22 runs: 2 to 3 s each on 4 vCPUs (AMD EPYC), summing to 47 s.", "Its runs, timed or not, include those on the perfect crystal, and the semilocal search for the defect's structures."]}}